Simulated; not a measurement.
{"formula": "Tl3BiPu2S6", "space_group": "C2/m", "property": "magnetic ground state among collinear orders", "method": {"name": "r²SCAN+rVV10", "program": "dft", "known_error": "On compounds of Ce, Yb and the actinides in our tests, it told rightly whether a magnet has a net moment or is an antiferromagnet in 29 of 41, and gave moments to 30 of 43 that have no magnetic order."}, "notes": ["The moments are spins alone, and a site's is that within a sphere whose radius is about 0.4 of its atom's shortest bond.", "A label such as S2 counts that element's sites, in the structure's order.", "The values with spin–orbit coupling rest on a further run, with no atom moved and the spins started along c. All the others leave it out. A small change in an actinide's spin doesn't show that the coupling matters little.", "A partly filled 5f shell has several states in r²SCAN, and a calculation can end in one that is up to 0.1 eV per atom above the lowest, with another gap and another ranking of the magnetic orders.", "The moments on plutonium are the spins alone, without the orbital moment, which opposes the spin and is usually as large or larger. The real moments on plutonium, and their order, may be quite different, or they may vanish. With five 5f electrons plutonium's real moment is about 1 μB at most, and with six it is zero, so a larger spin here doesn't mean a larger real moment.", "r²SCAN puts the filled 5f levels of plutonium too high and the empty ones too low, so the real gap may be much wider than r²SCAN's.", "The ground state's two gaps alone don't show whether spin–orbit coupling has inverted the bands.", "With spin–orbit coupling a gap in r²SCAN+rVV10 is usually too narrow, unless the bands are inverted, so it needn't be nearer the real one than the gap without."], "caution": "Some of these results are doubtful; see the notes after them.", "values": {"magnetic_order": "antiferromagnetic", "kind_of_order_is_decided_in_this_method": true, "net_moment_μB_per_formula_unit": 0.0, "site_moments_μB": {"Pu": [4.72, -4.72], "S2": [0.04, -0.04]}, "with_spin_orbit": {"sizes_of_spin_moments_μB": {"Pu": 4.53}}, "without_it_on_the_same_k_points": {"sizes_of_spin_moments_μB": {"Pu": 4.72}}}, "structure": {"cell": {"a": 7.077, "b": 12.419, "c": 7.733, "beta": 108.12}, "sites": [["Tl", "2a", 0, 0, 0], ["Tl", "4g", 0, 0.3329, 0], ["Bi", "2d", 0, 0.5, 0.5], ["Pu", "4h", 0, 0.1665, 0.5], ["S", "4i", 0.2306, 0, 0.7057], ["S", "8j", 0.2367, 0.3323, 0.7046]], "relaxed_in": "r²SCAN+rVV10", "starting_structure": "a calculated one from the Alexandria database"}, "ground_state": {"method": "r²SCAN+rVV10", "program": "dft", "energy_above_hull_meV_per_atom": 0}, "notes_on_the_results": {"notes": ["By their coarse meshes of k-points, the list's energies can be several meV off.", "Spins are parallel out to 4.10 Å, and opposed in all of the Pu–Pu pairs at 4.14 Å.", "This is the lowest state found from 12 collinear starts. The list's distances and energies, per Pu, are from rougher runs with fewer k-points, on the structure relaxed from parallel spins. With the two compared states relaxed and with the full k-points, this state lies 3.5 meV per Pu below parallel spins. The order that is lowest in the list ends 0.7 meV per Pu above this one. The list leaves out further states, from +0.1 up."]}}